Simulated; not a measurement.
{"material": "amorphous Sn₀.₉Al₀.₁O₁.₉₅ on GaN", "family": "amorphous insulators on GaN and silicon carbide", "design": {"channel": "GaN", "host": "Sn", "guest": "Al", "share": 0.1, "nitrogen": 0}, "what": "one periodic stack of amorphous Sn₀.₉Al₀.₁O₁.₉₅ and GaN(0001), with two interfaces", "formula": "Al4Ga120Sn36H18N120O87", "method": "Quenched from the melt with the learned potential PET-MAD, and partly relaxed in r²SCAN with the channel's inner planes held. The barriers use this stack's line-up, HSE06 edges for the channel, and dielectric-dependent PBE0 edges for the vibrating glass. The channel is two mirrored halves, whose backs are capped with hydrogen and face each other across a gap.", "check_against_measurements": {"summary": "Barriers for holes were compared with 18 photoemission values from three groups, mostly of simple oxides on GaN. A change of insulator within one group's values was 0.63 eV off, against 1.03 eV for predicting no change, but among the metal oxides alone it was hardly better than predicting no change. Barriers for electrons failed the same check (1.6 eV off, no better than no change), and oxynitrides, the interface's own dipole and the other properties are unchecked.", "properties": {"barrier for holes": {"bar": "missed, with an error in a change of 0.63 eV, where 0.5 was allowed and predicting no change gives 1.03", "least_change_taken_as_resolved": "0.65 eV"}}, "failed": {"barrier for electrons": "an error in a change of 1.63 eV, against a bar of 0.50 and 1.60 for predicting no change"}}, "known_limit": "Against 12 measured cases on GaN and SiC, ten of this method's conduction edges were within about 0.8 eV, as often high as low. MgO's was about 3 eV too low, and that of an oxide of Al and Ti 1.5 eV too high. So a change in the barrier for electrons between insulators was no better than predicting none.", "caveats": ["By our own rule, a cell is partly crystallised if its cations' strongest Bragg peak is over half a perfect crystal's. Glassy ones have 0.15 to 0.4 of it, and some lie between.", "The hybrid's gaps of these glasses can miss those of real films by about 2 eV either way. Silica's is 9.9 eV against a measured 8.9 (Afanas'ev and Stesmans, 2000), and MgO's barriers on GaN are 2.3 eV for holes and 0.1 for electrons, against a measured 1.2 and 2.8 (Supardan and colleagues, 2019)."], "quench_ps": 13.8, "partly_crystallised": false, "strongest_bragg_peak_of_the_cations": 0.281, "barriers_ev": {"electrons": -0.765, "holes": 0.863}, "r2scan_gap_at_one_k_point_ev": 1.998, "largest_force_left_ev_angstrom": 0.057, "structure_from_learned_potential": {"lattice_angstrom": [[9.567, 5.524, 0.0], [-9.567, 5.524, 0.0], [0.0, 0.0, 47.186]], "sites_fractional": [["Ga", 0.9923, 0.4938, 0.5948], ["Ga", 0.1612, 0.8266, 0.5949], ["Ga", 0.995, 0.9967, 0.5956], ["Ga", 0.1574, 0.3282, 0.5943], ["Ga", 0.327, 0.6615, 0.5939], ["Ga", 0.3287, 0.1631, 0.5941], ["Ga", 0.4929, 0.4941, 0.5948], ["Ga", 0.6595, 0.83, 0.5949], ["Ga", 0.4921, 0.9941, 0.5957], ["Ga", 0.6602, 0.3286, 0.5949], ["Ga", 0.8281, 0.6646, 0.5953], ["Ga", 0.8257, 0.1617, 0.5951], ["N", 0.1596, 0.6601, 0.5812], ["N", 0.3265, 0.9959, 0.5809], ["N", 0.1624, 0.1645, 0.5811], ["N", 0.3275, 0.4945, 0.5811], ["N", 0.4937, 0.8288, 0.5806], ["N", 0.4943, 0.3298, 0.581], ["N", 0.6601, 0.662, 0.5817], ["N", 0.8278, 0.9947, 0.5815], ["N", 0.6583, 0.162, 0.5814], ["N", 0.8273, 0.4974, 0.5814], ["N", 0.9944, 0.8289, 0.5812], ["N", 0.9929, 0.3292, 0.5805], ["Ga", 0.1655, 0.6659, 0.5398], ["Ga", 0.3328, 0.9994, 0.5399], ["Ga", 0.166, 0.1663, 0.5399], ["Ga", 0.3327, 0.4993, 0.5398], ["Ga", 0.4996, 0.8332, 0.5397], ["Ga", 0.4994, 0.3328, 0.5397], ["Ga", 0.666, 0.6662, 0.5401], ["Ga", 0.833, 0.9994, 0.5402], ["Ga", 0.6654, 0.1659, 0.5401], ["Ga", 0.8327, 0.4999, 0.54], ["Ga", 0.9994, 0.8329, 0.5401], ["Ga", 0.9991, 0.3329, 0.5397], ["N", 0.0, 0.5, 0.526], ["N", 0.1667, 0.8333, 0.526], ["N", 0.0, 0.0, 0.526], ["N", 0.1667, 0.3333, 0.526], ["N", 0.3333, 0.6667, 0.526], ["N", 0.3333, 0.1667, 0.526], ["N", 0.5, 0.5, 0.526], ["N", 0.6667, 0.8333, 0.526], ["N", 0.5, 0.0, 0.526], ["N", 0.6667, 0.3333, 0.526], ["N", 0.8333, 0.6667, 0.526], ["N", 0.8333, 0.1667, 0.526], ["Ga", 0.0, 0.5, 0.4845], ["Ga", 0.1667, 0.8333, 0.4845], ["Ga", 0.0, 0.0, 0.4845], ["Ga", 0.1667, 0.3333, 0.4845], ["Ga", 0.3333, 0.6667, 0.4845], ["Ga", 0.3333, 0.1667, 0.4845], ["Ga", 0.5, 0.5, 0.4845], ["Ga", 0.6667, 0.8333, 0.4845], ["Ga", 0.5, 0.0, 0.4845], ["Ga", 0.6667, 0.3333, 0.4845], ["Ga", 0.8333, 0.6667, 0.4845], ["Ga", 0.8333, 0.1667, 0.4845], ["N", 0.1667, 0.6667, 0.471], ["N", 0.3333, 1.0, 0.471], ["N", 0.1667, 0.1667, 0.471], ["N", 0.3333, 0.5, 0.471], ["N", 0.5, 0.8333, 0.471], ["N", 0.5, 0.3333, 0.471], ["N", 0.6667, 0.6667, 0.471], ["N", 0.8333, 1.0, 0.471], ["N", 0.6667, 0.1667, 0.471], ["N", 0.8333, 0.5, 0.471], ["N", 0.0, 0.8333, 0.471], ["N", 1.0, 0.3333, 0.471], ["Ga", 0.1667, 0.6667, 0.4295], ["Ga", 0.3333, 1.0, 0.4295], ["Ga", 0.1667, 0.1667, 0.4295], ["Ga", 0.3333, 0.5, 0.4295], ["Ga", 0.5, 0.8333, 0.4295], ["Ga", 0.5, 0.3333, 0.4295], ["Ga", 0.6667, 0.6667, 0.4295], ["Ga", 0.8333, 1.0, 0.4295], ["Ga", 0.6667, 0.1667, 0.4295], ["Ga", 0.8333, 0.5, 0.4295], ["Ga", 0.0, 0.8333, 0.4295], ["Ga", 1.0, 0.3333, 0.4295], ["N", 0.0, 0.5, 0.4159], ["N", 0.1667, 0.8333, 0.4159], ["N", 0.0, 0.0, 0.4159], ["N", 0.1667, 0.3333, 0.4159], ["N", 0.3333, 0.6667, 0.4159], ["N", 0.3333, 0.1667, 0.4159], ["N", 0.5, 0.5, 0.4159], ["N", 0.6667, 0.8333, 0.4159], ["N", 0.5, 0.0, 0.4159], ["N", 0.6667, 0.3333, 0.4159], ["N", 0.8333, 0.6667, 0.4159], ["N", 0.8333, 0.1667, 0.4159], ["Ga", 0.0, 0.5, 0.3745], ["Ga", 0.1667, 0.8333, 0.3745], ["Ga", 0.0, 0.0, 0.3745], ["Ga", 0.1667, 0.3333, 0.3745], ["Ga", 0.3333, 0.6667, 0.3745], ["Ga", 0.3333, 0.1667, 0.3745], ["Ga", 0.5, 0.5, 0.3745], ["Ga", 0.6667, 0.8333, 0.3745], ["Ga", 0.5, 0.0, 0.3745], ["Ga", 0.6667, 0.3333, 0.3745], ["Ga", 0.8333, 0.6667, 0.3745], ["Ga", 0.8333, 0.1667, 0.3745], ["N", 0.1667, 0.6667, 0.3609], ["N", 0.3333, 1.0, 0.3609], ["N", 0.1667, 0.1667, 0.3609], ["N", 0.3333, 0.5, 0.3609], ["N", 0.5, 0.8333, 0.3609], ["N", 0.5, 0.3333, 0.3609], ["N", 0.6667, 0.6667, 0.3609], ["N", 0.8333, 1.0, 0.3609], ["N", 0.6667, 0.1667, 0.3609], ["N", 0.8333, 0.5, 0.3609], ["N", 0.0, 0.8333, 0.3609], ["N", 1.0, 0.3333, 0.3609], ["H", 0.3333, 1.0, 0.3393], ["H", 0.1667, 0.1667, 0.3393], ["H", 0.3333, 0.5, 0.3393], ["H", 0.5, 0.8333, 0.3393], ["H", 0.6667, 0.6667, 0.3393], ["H", 0.6667, 0.1667, 0.3393], ["H", 0.8333, 0.5, 0.3393], ["H", 0.0, 0.8333, 0.3393], ["H", 1.0, 0.3333, 0.3393], ["Ga", 0.0047, 0.5025, 0.0012], ["Ga", 0.1701, 0.8361, 0.0029], ["Ga", 0.0051, 0.0041, 0.0011], ["Ga", 0.1694, 0.3346, 0.0005], ["Ga", 0.337, 0.6717, 0.0007], ["Ga", 0.3373, 0.1703, 0.9991], ["Ga", 0.5059, 0.5027, 0.9979], ["Ga", 0.6673, 0.8325, 0.0004], ["Ga", 0.5053, 0.0031, 0.9999], ["Ga", 0.6684, 0.3343, 0.9991], ["Ga", 0.8344, 0.6696, 0.0008], ["Ga", 0.8377, 0.1719, 0.9997], ["N", 0.1699, 0.6687, 0.015], ["N", 0.3392, 0.0054, 0.0134], ["N", 0.1719, 0.17, 0.0142], ["N", 0.3384, 0.503, 0.0121], ["N", 0.5036, 0.8369, 0.0143], ["N", 0.5035, 0.3364, 0.013], ["N", 0.6671, 0.6668, 0.0141], ["N", 0.835, 0.0023, 0.0126], ["N", 0.6706, 0.1704, 0.0136], ["N", 0.8349, 0.5012, 0.0127], ["N", 0.0013, 0.8355, 0.0146], ["N", 0.0039, 0.3353, 0.0143], ["Ga", 0.1673, 0.6667, 0.0556], ["Ga", 0.3349, 0.0016, 0.0549], ["Ga", 0.1679, 0.1673, 0.0551], ["Ga", 0.3346, 0.5005, 0.0543], ["Ga", 0.5005, 0.834, 0.0551], ["Ga", 0.5005, 0.334, 0.0544], ["Ga", 0.6662, 0.6662, 0.055], ["Ga", 0.8334, 0.0004, 0.0546], ["Ga", 0.6673, 0.1673, 0.0548], ["Ga", 0.8332, 0.4998, 0.0546], ["Ga", 0.9998, 0.8335, 0.0555], ["Ga", 0.0005, 0.3333, 0.0552], ["N", 0.0, 0.5, 0.0686], ["N", 0.1667, 0.8333, 0.0686], ["N", 0.0, 0.0, 0.0686], ["N", 0.1667, 0.3333, 0.0686], ["N", 0.3333, 0.6667, 0.0686], ["N", 0.3333, 0.1667, 0.0686], ["N", 0.5, 0.5, 0.0686], ["N", 0.6667, 0.8333, 0.0686], ["N", 0.5, 0.0, 0.0686], ["N", 0.6667, 0.3333, 0.0686], ["N", 0.8333, 0.6667, 0.0686], ["N", 0.8333, 0.1667, 0.0686], ["Ga", 0.0, 0.5, 0.1101], ["Ga", 0.1667, 0.8333, 0.1101], ["Ga", 0.0, 0.0, 0.1101], ["Ga", 0.1667, 0.3333, 0.1101], ["Ga", 0.3333, 0.6667, 0.1101], ["Ga", 0.3333, 0.1667, 0.1101], ["Ga", 0.5, 0.5, 0.1101], ["Ga", 0.6667, 0.8333, 0.1101], ["Ga", 0.5, 0.0, 0.1101], ["Ga", 0.6667, 0.3333, 0.1101], ["Ga", 0.8333, 0.6667, 0.1101], ["Ga", 0.8333, 0.1667, 0.1101], ["N", 0.1667, 0.6667, 0.1236], ["N", 0.3333, 1.0, 0.1236], ["N", 0.1667, 0.1667, 0.1236], ["N", 0.3333, 0.5, 0.1236], ["N", 0.5, 0.8333, 0.1236], ["N", 0.5, 0.3333, 0.1236], ["N", 0.6667, 0.6667, 0.1236], ["N", 0.8333, 1.0, 0.1236], ["N", 0.6667, 0.1667, 0.1236], ["N", 0.8333, 0.5, 0.1236], ["N", 0.0, 0.8333, 0.1236], ["N", 1.0, 0.3333, 0.1236], ["Ga", 0.1667, 0.6667, 0.1651], ["Ga", 0.3333, 1.0, 0.1651], ["Ga", 0.1667, 0.1667, 0.1651], ["Ga", 0.3333, 0.5, 0.1651], ["Ga", 0.5, 0.8333, 0.1651], ["Ga", 0.5, 0.3333, 0.1651], ["Ga", 0.6667, 0.6667, 0.1651], ["Ga", 0.8333, 1.0, 0.1651], ["Ga", 0.6667, 0.1667, 0.1651], ["Ga", 0.8333, 0.5, 0.1651], ["Ga", 0.0, 0.8333, 0.1651], ["Ga", 1.0, 0.3333, 0.1651], ["N", 0.0, 0.5, 0.1787], ["N", 0.1667, 0.8333, 0.1787], ["N", 0.0, 0.0, 0.1787], ["N", 0.1667, 0.3333, 0.1787], ["N", 0.3333, 0.6667, 0.1787], ["N", 0.3333, 0.1667, 0.1787], ["N", 0.5, 0.5, 0.1787], ["N", 0.6667, 0.8333, 0.1787], ["N", 0.5, 0.0, 0.1787], ["N", 0.6667, 0.3333, 0.1787], ["N", 0.8333, 0.6667, 0.1787], ["N", 0.8333, 0.1667, 0.1787], ["Ga", 0.0, 0.5, 0.2202], ["Ga", 0.1667, 0.8333, 0.2202], ["Ga", 0.0, 0.0, 0.2202], ["Ga", 0.1667, 0.3333, 0.2202], ["Ga", 0.3333, 0.6667, 0.2202], ["Ga", 0.3333, 0.1667, 0.2202], ["Ga", 0.5, 0.5, 0.2202], ["Ga", 0.6667, 0.8333, 0.2202], ["Ga", 0.5, 0.0, 0.2202], ["Ga", 0.6667, 0.3333, 0.2202], ["Ga", 0.8333, 0.6667, 0.2202], ["Ga", 0.8333, 0.1667, 0.2202], ["N", 0.1667, 0.6667, 0.2337], ["N", 0.3333, 1.0, 0.2337], ["N", 0.1667, 0.1667, 0.2337], ["N", 0.3333, 0.5, 0.2337], ["N", 0.5, 0.8333, 0.2337], ["N", 0.5, 0.3333, 0.2337], ["N", 0.6667, 0.6667, 0.2337], ["N", 0.8333, 1.0, 0.2337], ["N", 0.6667, 0.1667, 0.2337], ["N", 0.8333, 0.5, 0.2337], ["N", 0.0, 0.8333, 0.2337], ["N", 1.0, 0.3333, 0.2337], ["H", 0.3333, 1.0, 0.2553], ["H", 0.1667, 0.1667, 0.2553], ["H", 0.3333, 0.5, 0.2553], ["H", 0.5, 0.8333, 0.2553], ["H", 0.6667, 0.6667, 0.2553], ["H", 0.6667, 0.1667, 0.2553], ["H", 0.8333, 0.5, 0.2553], ["H", 0.0, 0.8333, 0.2553], ["H", 1.0, 0.3333, 0.2553], ["Sn", 0.6814, 0.6795, 0.9336], ["Sn", 0.2861, 0.6524, 0.8778], ["O", 0.0859, 0.5857, 0.7329], ["O", 0.1506, 0.2817, 0.7338], ["O", 0.1642, 0.8335, 0.9642], ["O", 0.5055, 0.0533, 0.7366], ["O", 0.4787, 0.818, 0.8594], ["O", 0.505, 0.1939, 0.6879], ["O", 0.6529, 0.3161, 0.9594], ["O", 0.9336, 0.2273, 0.8314], ["Sn", 0.686, 0.1767, 0.9351], ["Sn", 0.174, 0.6883, 0.9378], ["O", 0.0373, 0.7125, 0.9156], ["Sn", 0.0266, 0.3608, 0.9364], ["O", 0.9736, 0.615, 0.687], ["O", 0.6542, 0.5001, 0.6784], ["Sn", 0.5078, 0.8391, 0.9367], ["O", 0.3407, 0.7028, 0.9622], ["O", 0.8156, 0.3322, 0.6809], ["O", 0.6191, 0.5565, 0.8249], ["O", 0.1688, 0.0161, 0.691], ["Al", 0.2178, 0.6554, 0.7644], ["O", 0.4299, 0.0728, 0.8537], ["O", 0.7063, 0.1211, 0.8647], ["O", 0.4726, 0.6489, 0.677], ["O", 0.6473, 0.3475, 0.6337], ["O", 0.4253, 0.4767, 0.7804], ["Sn", 0.9231, 0.2342, 0.8742], ["O", 0.3432, 0.799, 0.9111], ["O", 0.8596, 0.8239, 0.9141], ["O", 0.1548, 0.3178, 0.9614], ["Sn", 0.7702, 0.0848, 0.8078], ["O", 0.9616, 0.4706, 0.634], ["O", 0.1531, 0.0414, 0.7638], ["O", 0.226, 0.7111, 0.8439], ["O", 0.84, 0.2457, 0.78], ["O", 0.8078, 0.6523, 0.6351], ["Sn", 0.3989, 0.8687, 0.8241], ["O", 0.3835, 0.7353, 0.7914], ["O", 0.6953, 0.744, 0.7792], ["O", 0.1532, 0.5326, 0.9135], ["Sn", 0.4655, 0.82, 0.6558], ["O", 0.8609, 0.3003, 0.9097], ["O", 0.8191, 0.158, 0.6329], ["O", 0.1142, 0.2841, 0.7858], ["O", 0.6276, 0.803, 0.6338], ["Sn", 0.6601, 0.5105, 0.8652], ["O", 0.1432, 0.3409, 0.6335], ["O", 0.1266, 0.0039, 0.9119], ["Sn", 0.2674, 0.0789, 0.8363], ["O", 0.7366, 0.3944, 0.7357], ["O", 0.8023, 0.7266, 0.8609], ["O", 0.1338, 0.4665, 0.68], ["Sn", 0.5034, 0.6813, 0.7674], ["O", 0.8356, 0.6969, 0.9623], ["O", 0.1023, 0.4155, 0.8626], ["O", 0.3028, 0.7664, 0.689], ["O", 0.344, 0.6437, 0.7406], ["Sn", 0.3374, 0.0315, 0.7623], ["Sn", 0.7649, 0.9657, 0.7055], ["Al", 0.438, 0.4249, 0.8183], ["O", 0.3013, 0.9663, 0.8039], ["O", 0.0748, 0.2485, 0.9084], ["Al", 0.1358, 0.6139, 0.6955], ["O", 0.9433, 0.021, 0.7294], ["O", 0.1667, 0.1611, 0.8597], ["O", 0.3405, 0.3013, 0.9114], ["Sn", 0.9595, 0.3011, 0.6572], ["O", 0.3437, 0.2413, 0.8077], ["O", 0.5365, 0.5054, 0.9585], ["Sn", 0.2741, 0.2733, 0.7682], ["O", 0.4658, 0.9671, 0.6334], ["O", 0.641, 0.8033, 0.9618], ["O", 0.9604, 0.1514, 0.6822], ["O", 0.8509, 0.208, 0.961], ["O", 0.3434, 0.195, 0.96], ["O", 0.3323, 0.1577, 0.6343], ["Sn", 0.1274, 0.164, 0.7001], ["Sn", 0.3038, 0.4827, 0.658], ["O", 0.9488, 0.8168, 0.8011], ["O", 0.0336, 0.5124, 0.9627], ["Sn", 0.7683, 0.7569, 0.8187], ["Sn", 0.5112, 0.3363, 0.9329], ["Sn", 0.1632, 0.979, 0.6505], ["O", 0.5595, 0.2092, 0.9082], ["O", 0.8771, 0.0253, 0.7809], ["Sn", 0.482, 0.3126, 0.6605], ["O", 0.4736, 0.4771, 0.6354], ["O", 0.7922, 0.1465, 0.7241], ["Sn", 0.9855, 0.9222, 0.8784], ["O", 0.3092, 0.3218, 0.6797], ["O", 0.7841, 0.8203, 0.6862], ["Sn", 0.8982, 0.5736, 0.7281], ["O", 0.1546, 0.8159, 0.6338], ["O", 0.7336, 0.9102, 0.8331], ["O", 0.3, 0.4499, 0.8312], ["O", 0.2742, 0.8337, 0.7505], ["Sn", 0.6592, 0.6731, 0.6601], ["O", 0.5722, 0.0203, 0.8063], ["O", 0.321, 0.6471, 0.6333], ["O", 0.1044, 0.5398, 0.79], ["Sn", 0.1743, 0.1744, 0.9354], ["Sn", 0.819, 0.4934, 0.6573], ["Sn", 0.6675, 0.919, 0.8756], ["Sn", 0.2772, 0.3575, 0.873], ["Sn", 0.952, 0.1981, 0.7548], ["O", 0.6518, 0.0049, 0.9145], ["Sn", 0.9436, 0.8964, 0.764], ["O", 0.6057, 0.8439, 0.7369], ["O", 0.0329, 0.013, 0.9624], ["O", 0.4555, 0.3686, 0.8565], ["Sn", 0.6599, 0.2205, 0.7127], ["O", 0.8788, 0.0277, 0.8801], ["O", 0.1027, 0.9021, 0.8505], ["Al", 0.5906, 0.1932, 0.8695], ["O", 0.7084, 0.3663, 0.8599], ["O", 0.3786, 0.5472, 0.8873], ["O", 0.5903, 0.7575, 0.9075], ["O", 0.9039, 0.7431, 0.7378], ["Sn", 0.1112, 0.4115, 0.8171], ["O", 0.5825, 0.948, 0.6886], ["O", 0.6458, 0.5123, 0.9088], ["O", 0.015, 0.0012, 0.6337], ["Sn", 0.4357, 0.8525, 0.7229], ["O", 0.4056, 0.2272, 0.7494], ["O", 0.5355, 0.01, 0.9612], ["Sn", 0.0116, 0.8414, 0.9401]]}, "structure_after_r2scan": {"lattice_angstrom": [[9.567, 5.524, 0.0], [-9.567, 5.524, 0.0], [0.0, 0.0, 47.186]], "sites_fractional": [["Ga", 0.994, 0.4934, 0.5945], ["Ga", 0.1628, 0.8265, 0.5947], ["Ga", 0.997, 0.9964, 0.5953], ["Ga", 0.1594, 0.3281, 0.594], ["Ga", 0.3288, 0.6613, 0.5938], ["Ga", 0.3309, 0.1632, 0.5938], ["Ga", 0.4946, 0.4938, 0.5944], ["Ga", 0.6615, 0.8294, 0.5946], ["Ga", 0.494, 0.9936, 0.5956], ["Ga", 0.6621, 0.3287, 0.5946], ["Ga", 0.83, 0.6641, 0.595], ["Ga", 0.8279, 0.1615, 0.5949], ["N", 0.1615, 0.66, 0.5812], ["N", 0.3286, 0.9957, 0.581], ["N", 0.1645, 0.1645, 0.581], ["N", 0.3293, 0.4945, 0.581], ["N", 0.4955, 0.8283, 0.5806], ["N", 0.4963, 0.3298, 0.5809], ["N", 0.6619, 0.6615, 0.5817], ["N", 0.8295, 0.9943, 0.5814], ["N", 0.6602, 0.1619, 0.5814], ["N", 0.8291, 0.497, 0.5813], ["N", 0.9959, 0.8284, 0.5811], ["N", 0.9949, 0.3291, 0.5804], ["Ga", 0.1658, 0.6659, 0.5398], ["Ga", 0.333, 0.9994, 0.5398], ["Ga", 0.1663, 0.1664, 0.5397], ["Ga", 0.3328, 0.4992, 0.5396], ["Ga", 0.4997, 0.8333, 0.5397], ["Ga", 0.4996, 0.3329, 0.5396], ["Ga", 0.6663, 0.6663, 0.54], ["Ga", 0.8331, 0.9994, 0.54], ["Ga", 0.6656, 0.1659, 0.5401], ["Ga", 0.8329, 0.4999, 0.5399], ["Ga", 0.9995, 0.8328, 0.5399], ["Ga", 0.9992, 0.3329, 0.5395], ["N", 0.0, 0.5, 0.526], ["N", 0.1667, 0.8333, 0.526], ["N", 0.0, 0.0, 0.526], ["N", 0.1667, 0.3333, 0.526], ["N", 0.3333, 0.6667, 0.526], ["N", 0.3333, 0.1667, 0.526], ["N", 0.5, 0.5, 0.526], ["N", 0.6667, 0.8333, 0.526], ["N", 0.5, 0.0, 0.526], ["N", 0.6667, 0.3333, 0.526], ["N", 0.8333, 0.6667, 0.526], ["N", 0.8333, 0.1667, 0.526], ["Ga", 0.0, 0.5, 0.4845], ["Ga", 0.1667, 0.8333, 0.4845], ["Ga", 0.0, 0.0, 0.4845], ["Ga", 0.1667, 0.3333, 0.4845], ["Ga", 0.3333, 0.6667, 0.4845], ["Ga", 0.3333, 0.1667, 0.4845], ["Ga", 0.5, 0.5, 0.4845], ["Ga", 0.6667, 0.8333, 0.4845], ["Ga", 0.5, 0.0, 0.4845], ["Ga", 0.6667, 0.3333, 0.4845], ["Ga", 0.8333, 0.6667, 0.4845], ["Ga", 0.8333, 0.1667, 0.4845], ["N", 0.1667, 0.6667, 0.471], ["N", 0.3333, 1.0, 0.471], ["N", 0.1667, 0.1667, 0.471], ["N", 0.3333, 0.5, 0.471], ["N", 0.5, 0.8333, 0.471], ["N", 0.5, 0.3333, 0.471], ["N", 0.6667, 0.6667, 0.471], ["N", 0.8333, 1.0, 0.471], ["N", 0.6667, 0.1667, 0.471], ["N", 0.8333, 0.5, 0.471], ["N", 0.0, 0.8333, 0.471], ["N", 1.0, 0.3333, 0.471], ["Ga", 0.1667, 0.6667, 0.4295], ["Ga", 0.3333, 1.0, 0.4295], ["Ga", 0.1667, 0.1667, 0.4295], ["Ga", 0.3333, 0.5, 0.4295], ["Ga", 0.5, 0.8333, 0.4295], ["Ga", 0.5, 0.3333, 0.4295], ["Ga", 0.6667, 0.6667, 0.4295], ["Ga", 0.8333, 1.0, 0.4295], ["Ga", 0.6667, 0.1667, 0.4295], ["Ga", 0.8333, 0.5, 0.4295], ["Ga", 0.0, 0.8333, 0.4295], ["Ga", 1.0, 0.3333, 0.4295], ["N", 0.0, 0.5, 0.4159], ["N", 0.1667, 0.8333, 0.4159], ["N", 0.0, 0.0, 0.4159], ["N", 0.1667, 0.3333, 0.4159], ["N", 0.3333, 0.6667, 0.4159], ["N", 0.3333, 0.1667, 0.4159], ["N", 0.5, 0.5, 0.4159], ["N", 0.6667, 0.8333, 0.4159], ["N", 0.5, 0.0, 0.4159], ["N", 0.6667, 0.3333, 0.4159], ["N", 0.8333, 0.6667, 0.4159], ["N", 0.8333, 0.1667, 0.4159], ["Ga", 0.0, 0.5, 0.3745], ["Ga", 0.1667, 0.8333, 0.3745], ["Ga", 0.0, 0.0, 0.3745], ["Ga", 0.1667, 0.3333, 0.3745], ["Ga", 0.3333, 0.6667, 0.3745], ["Ga", 0.3333, 0.1667, 0.3745], ["Ga", 0.5, 0.5, 0.3745], ["Ga", 0.6667, 0.8333, 0.3745], ["Ga", 0.5, 0.0, 0.3745], ["Ga", 0.6667, 0.3333, 0.3745], ["Ga", 0.8333, 0.6667, 0.3745], ["Ga", 0.8333, 0.1667, 0.3745], ["N", 0.1667, 0.6667, 0.3609], ["N", 0.3333, 1.0, 0.3609], ["N", 0.1667, 0.1667, 0.3609], ["N", 0.3333, 0.5, 0.3609], ["N", 0.5, 0.8333, 0.3609], ["N", 0.5, 0.3333, 0.3609], ["N", 0.6667, 0.6667, 0.3609], ["N", 0.8333, 1.0, 0.3609], ["N", 0.6667, 0.1667, 0.3609], ["N", 0.8333, 0.5, 0.3609], ["N", 0.0, 0.8333, 0.3609], ["N", 1.0, 0.3333, 0.3609], ["H", 0.3333, 1.0, 0.3393], ["H", 0.1667, 0.1667, 0.3393], ["H", 0.3333, 0.5, 0.3393], ["H", 0.5, 0.8333, 0.3393], ["H", 0.6667, 0.6667, 0.3393], ["H", 0.6667, 0.1667, 0.3393], ["H", 0.8333, 0.5, 0.3393], ["H", 0.0, 0.8333, 0.3393], ["H", 1.0, 0.3333, 0.3393], ["Ga", 0.0061, 0.5047, 0.001], ["Ga", 0.1717, 0.8385, 0.0027], ["Ga", 0.0065, 0.0064, 0.001], ["Ga", 0.1704, 0.3366, 0.0005], ["Ga", 0.3382, 0.6739, 0.0005], ["Ga", 0.3387, 0.1731, 0.9992], ["Ga", 0.5074, 0.5051, 0.998], ["Ga", 0.6684, 0.8346, 0.0004], ["Ga", 0.5067, 0.0055, 0.9999], ["Ga", 0.6695, 0.3364, 0.9991], ["Ga", 0.8359, 0.6722, 0.0007], ["Ga", 0.839, 0.1744, 0.9996], ["N", 0.1714, 0.671, 0.0148], ["N", 0.3407, 0.0077, 0.0132], ["N", 0.1731, 0.1723, 0.0141], ["N", 0.3397, 0.5051, 0.012], ["N", 0.5047, 0.8389, 0.0141], ["N", 0.505, 0.3389, 0.013], ["N", 0.6687, 0.6692, 0.014], ["N", 0.8365, 0.0047, 0.0124], ["N", 0.6721, 0.1726, 0.0135], ["N", 0.8365, 0.5036, 0.0125], ["N", 0.003, 0.8379, 0.0145], ["N", 0.0051, 0.3376, 0.0142], ["Ga", 0.1673, 0.6669, 0.0556], ["Ga", 0.3351, 0.0019, 0.0549], ["Ga", 0.168, 0.1675, 0.0552], ["Ga", 0.3348, 0.5007, 0.0543], ["Ga", 0.5006, 0.8343, 0.0551], ["Ga", 0.5007, 0.3343, 0.0545], ["Ga", 0.6663, 0.6664, 0.055], ["Ga", 0.8335, 0.0007, 0.0545], ["Ga", 0.6674, 0.1676, 0.0548], ["Ga", 0.8333, 0.5001, 0.0546], ["Ga", 0.9999, 0.8337, 0.0555], ["Ga", 0.0006, 0.3335, 0.0552], ["N", 0.0, 0.5, 0.0686], ["N", 0.1667, 0.8333, 0.0686], ["N", 0.0, 0.0, 0.0686], ["N", 0.1667, 0.3333, 0.0686], ["N", 0.3333, 0.6667, 0.0686], ["N", 0.3333, 0.1667, 0.0686], ["N", 0.5, 0.5, 0.0686], ["N", 0.6667, 0.8333, 0.0686], ["N", 0.5, 0.0, 0.0686], ["N", 0.6667, 0.3333, 0.0686], ["N", 0.8333, 0.6667, 0.0686], ["N", 0.8333, 0.1667, 0.0686], ["Ga", 0.0, 0.5, 0.1101], ["Ga", 0.1667, 0.8333, 0.1101], ["Ga", 0.0, 0.0, 0.1101], ["Ga", 0.1667, 0.3333, 0.1101], ["Ga", 0.3333, 0.6667, 0.1101], ["Ga", 0.3333, 0.1667, 0.1101], ["Ga", 0.5, 0.5, 0.1101], ["Ga", 0.6667, 0.8333, 0.1101], ["Ga", 0.5, 0.0, 0.1101], ["Ga", 0.6667, 0.3333, 0.1101], ["Ga", 0.8333, 0.6667, 0.1101], ["Ga", 0.8333, 0.1667, 0.1101], ["N", 0.1667, 0.6667, 0.1236], ["N", 0.3333, 1.0, 0.1236], ["N", 0.1667, 0.1667, 0.1236], ["N", 0.3333, 0.5, 0.1236], ["N", 0.5, 0.8333, 0.1236], ["N", 0.5, 0.3333, 0.1236], ["N", 0.6667, 0.6667, 0.1236], ["N", 0.8333, 1.0, 0.1236], ["N", 0.6667, 0.1667, 0.1236], ["N", 0.8333, 0.5, 0.1236], ["N", 0.0, 0.8333, 0.1236], ["N", 1.0, 0.3333, 0.1236], ["Ga", 0.1667, 0.6667, 0.1651], ["Ga", 0.3333, 1.0, 0.1651], ["Ga", 0.1667, 0.1667, 0.1651], ["Ga", 0.3333, 0.5, 0.1651], ["Ga", 0.5, 0.8333, 0.1651], ["Ga", 0.5, 0.3333, 0.1651], ["Ga", 0.6667, 0.6667, 0.1651], ["Ga", 0.8333, 1.0, 0.1651], ["Ga", 0.6667, 0.1667, 0.1651], ["Ga", 0.8333, 0.5, 0.1651], ["Ga", 0.0, 0.8333, 0.1651], ["Ga", 1.0, 0.3333, 0.1651], ["N", 0.0, 0.5, 0.1787], ["N", 0.1667, 0.8333, 0.1787], ["N", 0.0, 0.0, 0.1787], ["N", 0.1667, 0.3333, 0.1787], ["N", 0.3333, 0.6667, 0.1787], ["N", 0.3333, 0.1667, 0.1787], ["N", 0.5, 0.5, 0.1787], ["N", 0.6667, 0.8333, 0.1787], ["N", 0.5, 0.0, 0.1787], ["N", 0.6667, 0.3333, 0.1787], ["N", 0.8333, 0.6667, 0.1787], ["N", 0.8333, 0.1667, 0.1787], ["Ga", 0.0, 0.5, 0.2202], ["Ga", 0.1667, 0.8333, 0.2202], ["Ga", 0.0, 0.0, 0.2202], ["Ga", 0.1667, 0.3333, 0.2202], ["Ga", 0.3333, 0.6667, 0.2202], ["Ga", 0.3333, 0.1667, 0.2202], ["Ga", 0.5, 0.5, 0.2202], ["Ga", 0.6667, 0.8333, 0.2202], ["Ga", 0.5, 0.0, 0.2202], ["Ga", 0.6667, 0.3333, 0.2202], ["Ga", 0.8333, 0.6667, 0.2202], ["Ga", 0.8333, 0.1667, 0.2202], ["N", 0.1667, 0.6667, 0.2337], ["N", 0.3333, 1.0, 0.2337], ["N", 0.1667, 0.1667, 0.2337], ["N", 0.3333, 0.5, 0.2337], ["N", 0.5, 0.8333, 0.2337], ["N", 0.5, 0.3333, 0.2337], ["N", 0.6667, 0.6667, 0.2337], ["N", 0.8333, 1.0, 0.2337], ["N", 0.6667, 0.1667, 0.2337], ["N", 0.8333, 0.5, 0.2337], ["N", 0.0, 0.8333, 0.2337], ["N", 1.0, 0.3333, 0.2337], ["H", 0.3333, 1.0, 0.2553], ["H", 0.1667, 0.1667, 0.2553], ["H", 0.3333, 0.5, 0.2553], ["H", 0.5, 0.8333, 0.2553], ["H", 0.6667, 0.6667, 0.2553], ["H", 0.6667, 0.1667, 0.2553], ["H", 0.8333, 0.5, 0.2553], ["H", 0.0, 0.8333, 0.2553], ["H", 1.0, 0.3333, 0.2553], ["Sn", 0.6846, 0.6847, 0.9336], ["Sn", 0.287, 0.6553, 0.8778], ["O", 0.0928, 0.5843, 0.7327], ["O", 0.1566, 0.2813, 0.7341], ["O", 0.1666, 0.8365, 0.9639], ["O", 0.5107, 0.0525, 0.7363], ["O", 0.4799, 0.8206, 0.8594], ["O", 0.5098, 0.1945, 0.6879], ["O", 0.6532, 0.3188, 0.9593], ["O", 0.9324, 0.2251, 0.8312], ["Sn", 0.6866, 0.1799, 0.9352], ["Sn", 0.1754, 0.6908, 0.9377], ["O", 0.0374, 0.7138, 0.9157], ["Sn", 0.0271, 0.3634, 0.9362], ["O", 0.978, 0.6131, 0.6872], ["O", 0.6578, 0.4997, 0.6783], ["Sn", 0.5095, 0.8427, 0.9367], ["O", 0.3423, 0.7055, 0.9619], ["O", 0.8187, 0.33, 0.6805], ["O", 0.6206, 0.5576, 0.8249], ["O", 0.1739, 0.0165, 0.6908], ["Al", 0.2251, 0.6532, 0.7642], ["O", 0.4335, 0.0758, 0.854], ["O", 0.707, 0.1241, 0.8646], ["O", 0.4776, 0.6479, 0.6769], ["O", 0.6512, 0.3475, 0.6336], ["O", 0.4274, 0.4736, 0.7803], ["Sn", 0.9228, 0.2361, 0.8741], ["O", 0.3446, 0.802, 0.9109], ["O", 0.8627, 0.829, 0.9139], ["O", 0.154, 0.3196, 0.9612], ["Sn", 0.77, 0.0842, 0.8074], ["O", 0.9643, 0.4694, 0.6337], ["O", 0.1576, 0.0388, 0.7639], ["O", 0.2271, 0.7092, 0.8433], ["O", 0.8427, 0.2456, 0.7795], ["O", 0.8114, 0.6515, 0.6349], ["Sn", 0.4009, 0.8662, 0.8237], ["O", 0.388, 0.7323, 0.7911], ["O", 0.6992, 0.7409, 0.7792], ["O", 0.1523, 0.5352, 0.9129], ["Sn", 0.4708, 0.8197, 0.6557], ["O", 0.8613, 0.3029, 0.9095], ["O", 0.8257, 0.158, 0.6327], ["O", 0.1154, 0.277, 0.7862], ["O", 0.6318, 0.8022, 0.6336], ["Sn", 0.6628, 0.5139, 0.8654], ["O", 0.1478, 0.3418, 0.6332], ["O", 0.1302, 0.0083, 0.9119], ["Sn", 0.2708, 0.0788, 0.8369], ["O", 0.7413, 0.3948, 0.7351], ["O", 0.8047, 0.729, 0.861], ["O", 0.1393, 0.4668, 0.6798], ["Sn", 0.5083, 0.678, 0.7671], ["O", 0.8383, 0.7021, 0.9621], ["O", 0.1009, 0.4155, 0.8621], ["O", 0.309, 0.7665, 0.689], ["O", 0.3506, 0.6416, 0.7402], ["Sn", 0.3428, 0.0291, 0.7627], ["Sn", 0.7713, 0.9653, 0.7055], ["Al", 0.4402, 0.4244, 0.8186], ["O", 0.3027, 0.9642, 0.8042], ["O", 0.0748, 0.2497, 0.9083], ["Al", 0.1417, 0.614, 0.6954], ["O", 0.9494, 0.0193, 0.7294], ["O", 0.1678, 0.1612, 0.8596], ["O", 0.3418, 0.3052, 0.9116], ["Sn", 0.9648, 0.301, 0.6571], ["O", 0.3476, 0.2401, 0.8082], ["O", 0.5396, 0.5098, 0.9585], ["Sn", 0.2774, 0.2691, 0.7687], ["O", 0.4712, 0.9669, 0.6335], ["O", 0.6422, 0.8066, 0.9616], ["O", 0.9668, 0.1508, 0.6818], ["O", 0.8514, 0.212, 0.9609], ["O", 0.3451, 0.2, 0.96], ["O", 0.3372, 0.1584, 0.6341], ["Sn", 0.1334, 0.1645, 0.7004], ["Sn", 0.3087, 0.4825, 0.6578], ["O", 0.9521, 0.8218, 0.8021], ["O", 0.0368, 0.5153, 0.9625], ["Sn", 0.77, 0.7581, 0.8191], ["Sn", 0.5127, 0.3412, 0.9331], ["Sn", 0.1674, 0.9805, 0.6503], ["O", 0.5614, 0.2143, 0.9082], ["O", 0.8743, 0.0222, 0.7802], ["Sn", 0.4864, 0.3128, 0.6605], ["O", 0.4763, 0.476, 0.6351], ["O", 0.7988, 0.147, 0.7237], ["Sn", 0.9896, 0.9278, 0.8785], ["O", 0.3135, 0.3212, 0.6796], ["O", 0.7894, 0.8203, 0.6859], ["Sn", 0.9058, 0.5726, 0.7285], ["O", 0.1578, 0.8167, 0.6337], ["O", 0.7311, 0.9093, 0.8328], ["O", 0.2998, 0.4467, 0.8309], ["O", 0.2804, 0.8323, 0.7504], ["Sn", 0.664, 0.6727, 0.6599], ["O", 0.5717, 0.0184, 0.805], ["O", 0.3262, 0.6473, 0.6332], ["O", 0.1084, 0.5346, 0.789], ["Sn", 0.176, 0.1781, 0.9356], ["Sn", 0.823, 0.4928, 0.6572], ["Sn", 0.6687, 0.922, 0.8756], ["Sn", 0.278, 0.3584, 0.8731], ["Sn", 0.956, 0.1968, 0.7549], ["O", 0.652, 0.0085, 0.9142], ["Sn", 0.9477, 0.8964, 0.7645], ["O", 0.6123, 0.8422, 0.7366], ["O", 0.0358, 0.0162, 0.9623], ["O", 0.4576, 0.3714, 0.8569], ["Sn", 0.6651, 0.2197, 0.7125], ["O", 0.8803, 0.0307, 0.8793], ["O", 0.106, 0.9026, 0.8512], ["Al", 0.593, 0.1976, 0.8698], ["O", 0.7115, 0.3702, 0.8598], ["O", 0.379, 0.5494, 0.8866], ["O", 0.5913, 0.7602, 0.9073], ["O", 0.9147, 0.7426, 0.739], ["Sn", 0.111, 0.4071, 0.8169], ["O", 0.5891, 0.9476, 0.6883], ["O", 0.6466, 0.5166, 0.9088], ["O", 0.0185, 0.0008, 0.6334], ["Sn", 0.4428, 0.852, 0.7228], ["O", 0.4097, 0.2238, 0.7499], ["O", 0.5372, 0.0131, 0.961], ["Sn", 0.0145, 0.8453, 0.94]]}, "definitions": "The barrier for holes is the channel's valence edge less the insulator's, and that for electrons is the insulator's conduction edge less the channel's. By our own rule, the glass's valence edge passes over one filled level for every 20 anions, which in oxides usually puts it 0.2 to 0.7 eV under the highest, and with nitrogen can put it further. Its conduction edge passes over up to as many empty levels that are spread over fewer than ten atoms.", "run_times": ["r²SCAN and HSE06 on the channel's crystal (4 atoms): 11 s on 16 vCPUs (Intel Xeon).", "melt, quench and vibrations of the glass with PET-MAD, 6 runs (112 atoms): 1,582 to 2,910 s each on 4 vCPUs (AMD EPYC, Intel Xeon).", "r²SCAN relaxation of the glass in the DFT code, 6 runs (112 atoms): 161 to 542 s each on 16 vCPUs (AMD EPYC).", "levels of the glass in the DFT code, once with HSE06 and twice with dielectric-dependent PBE0, 6 runs (112 atoms): 300 to 754 s each on 16 vCPUs (AMD EPYC, Intel Xeon).", "melt and quench of the insulator on the channel with PET-MAD, 10 runs (295 atoms): 721 to 1,666 s each on 16 vCPUs (AMD EPYC, Intel Xeon).", "r²SCAN relaxation of the stack in the DFT code, 10 runs (385 atoms): 382 to 827 s each on 16 vCPUs (AMD EPYC, Intel Xeon)."]}